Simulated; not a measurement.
{"formula": "Cs2CO3", "space_group": "P2_1/c", "property": "relaxed structure and ground state", "method": {"name": "vdW-DF2", "program": "VASP 6.6.1", "in_general": "The crystal is relaxed with density functional theory in VASP, a plane-wave PAW code, using vdW-DF2, a nonlocal van der Waals functional, with spin. DFT starts from a learned potential's guess (PET-MAD or PET-OMat) where that lies near the starting structure, and from the starting structure too where the guess goes far. A few collinear magnetic orders are tried wherever a moment survives, and the relaxation keeps the starting symmetry unless such an order lowers it. All this is at 0 K, for perfectly ordered crystals, without zero-point energy, spin–orbit coupling or a Hubbard U. VASP gives the energies, forces and stresses, and our own optimiser moves the atoms and the cell, with the stress corrected for the finite cutoff."}, "values": {"volume_Å3_per_atom": 22.34, "density_g_per_cm3": 4.04, "formation_energy_eV_per_atom": -1.898, "band_gap_eV": 3.01, "least_direct_gap_eV": 3.01, "magnetic_order": "none"}, "structure": {"cell": {"a": 6.31, "b": 10.679, "c": 8.007, "beta": 96.42}, "sites": [["Cs", "4e", 0.241, 0.2191, 0.4782], ["Cs", "4e", 0.2561, 0.5837, 0.3123], ["C", "4e", 0.2547, 0.5806, 0.7403], ["O", "4e", 0.0981, 0.628, 0.8143], ["O", "4e", 0.242, 0.0347, 0.1822], ["O", "4e", 0.4247, 0.648, 0.7212]], "relaxed_in": "vdW-DF2", "starting_structure": "a calculated one from the Materials Project", "before_relaxation": {"space_group": "P2_1/c", "cell": {"a": 6.166, "b": 10.399, "c": 7.989, "beta": 97.02}, "sites": [["Cs", "4e", 0.2385, 0.2163, 0.4773], ["Cs", "4e", 0.2582, 0.5834, 0.3183], ["C", "4e", 0.2542, 0.5803, 0.7367], ["O", "4e", 0.0982, 0.6262, 0.8141], ["O", "4e", 0.2415, 0.0364, 0.1774], ["O", "4e", 0.4234, 0.6504, 0.7154]]}}, "notes_on_the_results": {"notes": ["Relaxed Cs₂CO₃: space group P2_1/c, 24 atoms in the primitive cell, 22.34 Å³ per atom, 4.04 g/cm³", "Neighbours: Cs1 has 6 O at 3.01 to 3.41 Å [CsO₆ octahedron, uneven bonds, angles 80 to 112°; 1 more O at 4.00 Å]. Cs2 has 8 O at 3.17 to 3.40 Å and 1 C at 3.43 Å [3 more C at 3.62 to 3.65 Å]. C has 3 O at 1.31 Å and 1 Cs at 3.43 Å. O1 has 1 C at 1.31 Å and 4 Cs at 3.01 to 3.41 Å. O2 has 1 C at 1.31 Å and 5 Cs at 3.08 to 3.23 Å. O3 has 1 C at 1.31 Å and 5 Cs at 3.11 to 3.40 Å. The shortest Cs–Cs distance is 3.96 Å.", "DFT ends in this structure both from the starting structure and from a learned potential's guess.", "Formation energy: −1.898 eV per atom, from bcc Cs (space group Im-3m), graphite (space group P6_3/mmc) and O₂ molecules.", "Magnetism: no moments survive from a start with parallel spins.", "Band gap (vdW-DF2): 3.01 eV, direct, at Γ."]}, "run_times": {"this_calculation": ["The learned potential PET-MAD, first guess at the structure, which DFT may not use (24 atoms): 13 s on 4 vCPUs (Intel Xeon).", "VASP, vdW-DF2 single point, 3 runs (24 atoms): from 90 s (12 k-points, spin-polarised, light settings) to 2.5 min (40 k-points) on 32 vCPUs (AMD EPYC), summing to 5.6 min.", "The learned potential PET-OMat, finite-difference Hessian to precondition DFT's relaxation, 2 runs (24 atoms): 9 to 17 s each on 4 vCPUs.", "VASP, vdW-DF2 relaxation, 2 runs (24 atoms): 6.7 min (8 k-points, 7 steps) and 10 min (12 k-points, 14 steps) on 32 vCPUs (AMD EPYC).", "VASP, vdW-DF2 single point with band energies (24 atoms, 24 k-points, bands at 80 k-points): 6.0 min on 32 vCPUs (AMD EPYC).", "Together these used 15 vCPU-hours."]}}